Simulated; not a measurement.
{"formula": "SrNi2Al", "space_group": "P6_3/mmc", "property": "plasma frequency and Fermi velocity", "method": {"name": "r²SCAN", "program": "The DFT code and BoltzTraP2 26.3.1", "known_error": "In our tests on 28 metals, its plasma frequencies missed the measured ones by 13% in the median and were mostly too high, most of all in the magnets Fe and FeSn, at 1.7 and 2.6 times the measured."}, "notes": ["BoltzTraP2 interpolated the bands from 4719 irreducible k-points. The sums over the Fermi surface are at 300 K, without spin–orbit coupling. The plasma frequency is Drude's, unscreened. All electrons are taken to have one mean free path λ, which isn't calculated. Correlations that make electrons heavier are left out."], "values": {"plasma_frequency_eV": 4.77, "rms_fermi_velocity_1e5_m_per_s": 5.28, "resistivity_times_mean_free_path_1e-16_ohm_m2": 12.0, "lowest_plasma_frequency_eV": 2.09, "highest_plasma_frequency_eV": 5.65, "resistivity_times_mean_free_path_along_best_axis_1e-16_ohm_m2": 8.69, "resistivity_times_mean_free_path_along_worst_axis_1e-16_ohm_m2": 48.9}, "structure": {"cell": {"a": 4.151, "c": 10.576}, "sites": [["Sr", "2c", "1/3", "2/3", 0.25], ["Ni", "4f", "1/3", "2/3", 0.5288], ["Al", "2a", 0, 0, 0]], "relaxed_in": "r²SCAN", "starting_structure": "a calculated one from the Alexandria database"}, "ground_state": {"method": "r²SCAN", "program": "dft", "energy_above_hull_meV_per_atom": 66, "magnetic_order": "none"}, "notes_on_the_results": {"notes": ["The plasma frequency is 5.65 eV in the ab plane and 2.09 along c, with a root mean square of 4.77. On their own k-mesh, these sums have 0.62 states per eV and atom at the Fermi level.", "The resistivity times λ is 8.69 × 10⁻¹⁶ Ω m² in the ab plane and 48.9 along c, with a harmonic mean of 12.0."]}, "run_times": {"this_property": ["r²SCAN single point with band energies, 2 runs (8 atoms, 400 k-points): 19 s (bands at 120 k-points) and 24 s (bands at 48 k-points) on 4 vCPUs (Intel Xeon).", "r²SCAN single point with band energies, 13 runs (8 atoms, 400 k-points): from 6 s (bands at 260 k-points) to 21 s (bands at 320 k-points) on 16 vCPUs, summing to 2.9 min.", "BoltzTraP2, band interpolation and Boltzmann transport, 5 runs (8 atoms, 6 bands): from 6 s (120 irreducible k-points) to 33 s (1,840 irreducible k-points) on 4 vCPUs (AMD EPYC), summing to 63 s.", "BoltzTraP2, band interpolation and Boltzmann transport (8 atoms, 6 bands, 4,719 irreducible k-points): 2.0 min on 32 vCPUs (AMD EPYC).", "Together these used 2.0 vCPU-hours."]}}